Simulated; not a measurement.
{"material": "amorphous Hf₀.₇B₀.₃O₁.₅₉N₀.₁₈ on GaN", "family": "amorphous insulators on GaN and silicon carbide", "design": {"channel": "GaN", "host": "Hf", "guest": "B", "share": 0.3, "nitrogen": 0.1}, "what": "one periodic stack of amorphous Hf₀.₇B₀.₃O₁.₅₉N₀.₁₈ and GaN(0001), with two interfaces", "formula": "Ga120Hf28B12H18N128O71", "method": "Quenched from the melt with the learned potential PET-MAD, and partly relaxed in r²SCAN with the channel's inner planes held. The barriers use this stack's line-up, HSE06 edges for the channel, and dielectric-dependent PBE0 edges for the vibrating glass. The channel is two mirrored halves, whose backs are capped with hydrogen and face each other across a gap.", "check_against_measurements": {"summary": "Barriers for holes were compared with 18 photoemission values from three groups, mostly of simple oxides on GaN. A change of insulator within one group's values was 0.63 eV off, against 1.03 eV for predicting no change, but among the metal oxides alone it was hardly better than predicting no change. Barriers for electrons failed the same check (1.6 eV off, no better than no change), and oxynitrides, the interface's own dipole and the other properties are unchecked.", "properties": {"barrier for holes": {"bar": "missed, with an error in a change of 0.63 eV, where 0.5 was allowed and predicting no change gives 1.03", "least_change_taken_as_resolved": "0.65 eV"}}, "failed": {"barrier for electrons": "an error in a change of 1.63 eV, against a bar of 0.50 and 1.60 for predicting no change"}}, "known_limit": "Against 12 measured cases on GaN and SiC, ten of this method's conduction edges were within about 0.8 eV, as often high as low. MgO's was about 3 eV too low, and that of an oxide of Al and Ti 1.5 eV too high. So a change in the barrier for electrons between insulators was no better than predicting none.", "caveats": ["By our own rule, a cell is partly crystallised if its cations' strongest Bragg peak is over half a perfect crystal's. Glassy ones have 0.15 to 0.4 of it, and some lie between.", "The hybrid's gaps of these glasses can miss those of real films by about 2 eV either way. Silica's is 9.9 eV against a measured 8.9 (Afanas'ev and Stesmans, 2000), and MgO's barriers on GaN are 2.3 eV for holes and 0.1 for electrons, against a measured 1.2 and 2.8 (Supardan and colleagues, 2019)."], "against_photoemission": "This very pair wasn't compared. In the check's HfO₂ on GaN, the barrier for holes is 0.31 eV above the median of 2 series of measurements (whose values span 1.3 eV). Nitrogen moves the valence edge, and this design may miss by another amount.", "quench_ps": 13.8, "partly_crystallised": false, "strongest_bragg_peak_of_the_cations": 0.242, "barriers_ev": {"electrons": 2.4, "holes": 0.155}, "r2scan_gap_at_one_k_point_ev": 1.657, "largest_force_left_ev_angstrom": 0.42, "structure_from_learned_potential": {"lattice_angstrom": [[9.567, 5.524, 0.0], [-9.567, 5.524, 0.0], [0.0, 0.0, 47.037]], "sites_fractional": [["Ga", 0.0026, 0.4996, 0.5951], ["Ga", 0.1709, 0.8332, 0.5987], ["Ga", 0.9996, 0.9989, 0.597], ["Ga", 0.1655, 0.3295, 0.5981], ["Ga", 0.3321, 0.6651, 0.5884], ["Ga", 0.3336, 0.1658, 0.5969], ["Ga", 0.5011, 0.4971, 0.5952], ["Ga", 0.6673, 0.8386, 0.597], ["Ga", 0.4997, 0.003, 0.5963], ["Ga", 0.6651, 0.3337, 0.5951], ["Ga", 0.8361, 0.6661, 0.5974], ["Ga", 0.8336, 0.1696, 0.5952], ["N", 0.1664, 0.6666, 0.5817], ["N", 0.3327, 0.997, 0.5829], ["N", 0.1672, 0.1651, 0.5831], ["N", 0.3324, 0.4975, 0.5832], ["N", 0.4995, 0.8341, 0.5827], ["N", 0.4995, 0.3314, 0.5814], ["N", 0.6683, 0.6704, 0.5847], ["N", 0.8317, 0.0007, 0.5827], ["N", 0.6658, 0.1658, 0.5823], ["N", 0.8346, 0.4998, 0.5825], ["N", 0.0033, 0.8328, 0.5843], ["N", 0.0027, 0.3336, 0.5821], ["Ga", 0.1646, 0.6671, 0.5402], ["Ga", 0.3329, 0.9995, 0.5416], ["Ga", 0.1669, 0.1662, 0.5417], ["Ga", 0.3326, 0.4971, 0.5406], ["Ga", 0.502, 0.8357, 0.5404], ["Ga", 0.4996, 0.3319, 0.5407], ["Ga", 0.6676, 0.6675, 0.5419], ["Ga", 0.8337, 0.0004, 0.5413], ["Ga", 0.6667, 0.1667, 0.541], ["Ga", 0.8332, 0.4999, 0.5412], ["Ga", 0.0009, 0.8335, 0.5421], ["Ga", 0.0007, 0.3333, 0.5411], ["N", 0.0, 0.5, 0.5277], ["N", 0.1667, 0.8333, 0.5277], ["N", 0.0, 0.0, 0.5277], ["N", 0.1667, 0.3333, 0.5277], ["N", 0.3333, 0.6667, 0.5277], ["N", 0.3333, 0.1667, 0.5277], ["N", 0.5, 0.5, 0.5277], ["N", 0.6667, 0.8333, 0.5277], ["N", 0.5, 0.0, 0.5277], ["N", 0.6667, 0.3333, 0.5277], ["N", 0.8333, 0.6667, 0.5277], ["N", 0.8333, 0.1667, 0.5277], ["Ga", 0.0, 0.5, 0.4861], ["Ga", 0.1667, 0.8333, 0.4861], ["Ga", 0.0, 0.0, 0.4861], ["Ga", 0.1667, 0.3333, 0.4861], ["Ga", 0.3333, 0.6667, 0.4861], ["Ga", 0.3333, 0.1667, 0.4861], ["Ga", 0.5, 0.5, 0.4861], ["Ga", 0.6667, 0.8333, 0.4861], ["Ga", 0.5, 0.0, 0.4861], ["Ga", 0.6667, 0.3333, 0.4861], ["Ga", 0.8333, 0.6667, 0.4861], ["Ga", 0.8333, 0.1667, 0.4861], ["N", 0.1667, 0.6667, 0.4725], ["N", 0.3333, 1.0, 0.4725], ["N", 0.1667, 0.1667, 0.4725], ["N", 0.3333, 0.5, 0.4725], ["N", 0.5, 0.8333, 0.4725], ["N", 0.5, 0.3333, 0.4725], ["N", 0.6667, 0.6667, 0.4725], ["N", 0.8333, 1.0, 0.4725], ["N", 0.6667, 0.1667, 0.4725], ["N", 0.8333, 0.5, 0.4725], ["N", 0.0, 0.8333, 0.4725], ["N", 1.0, 0.3333, 0.4725], ["Ga", 0.1667, 0.6667, 0.4309], ["Ga", 0.3333, 1.0, 0.4309], ["Ga", 0.1667, 0.1667, 0.4309], ["Ga", 0.3333, 0.5, 0.4309], ["Ga", 0.5, 0.8333, 0.4309], ["Ga", 0.5, 0.3333, 0.4309], ["Ga", 0.6667, 0.6667, 0.4309], ["Ga", 0.8333, 1.0, 0.4309], ["Ga", 0.6667, 0.1667, 0.4309], ["Ga", 0.8333, 0.5, 0.4309], ["Ga", 0.0, 0.8333, 0.4309], ["Ga", 1.0, 0.3333, 0.4309], ["N", 0.0, 0.5, 0.4172], ["N", 0.1667, 0.8333, 0.4172], ["N", 0.0, 0.0, 0.4172], ["N", 0.1667, 0.3333, 0.4172], ["N", 0.3333, 0.6667, 0.4172], ["N", 0.3333, 0.1667, 0.4172], ["N", 0.5, 0.5, 0.4172], ["N", 0.6667, 0.8333, 0.4172], ["N", 0.5, 0.0, 0.4172], ["N", 0.6667, 0.3333, 0.4172], ["N", 0.8333, 0.6667, 0.4172], ["N", 0.8333, 0.1667, 0.4172], ["Ga", 0.0, 0.5, 0.3756], ["Ga", 0.1667, 0.8333, 0.3756], ["Ga", 0.0, 0.0, 0.3756], ["Ga", 0.1667, 0.3333, 0.3756], ["Ga", 0.3333, 0.6667, 0.3756], ["Ga", 0.3333, 0.1667, 0.3756], ["Ga", 0.5, 0.5, 0.3756], ["Ga", 0.6667, 0.8333, 0.3756], ["Ga", 0.5, 0.0, 0.3756], ["Ga", 0.6667, 0.3333, 0.3756], ["Ga", 0.8333, 0.6667, 0.3756], ["Ga", 0.8333, 0.1667, 0.3756], ["N", 0.1667, 0.6667, 0.362], ["N", 0.3333, 1.0, 0.362], ["N", 0.1667, 0.1667, 0.362], ["N", 0.3333, 0.5, 0.362], ["N", 0.5, 0.8333, 0.362], ["N", 0.5, 0.3333, 0.362], ["N", 0.6667, 0.6667, 0.362], ["N", 0.8333, 1.0, 0.362], ["N", 0.6667, 0.1667, 0.362], ["N", 0.8333, 0.5, 0.362], ["N", 0.0, 0.8333, 0.362], ["N", 1.0, 0.3333, 0.362], ["H", 0.3333, 1.0, 0.3403], ["H", 0.1667, 0.1667, 0.3403], ["H", 0.3333, 0.5, 0.3403], ["H", 0.5, 0.8333, 0.3403], ["H", 0.6667, 0.6667, 0.3403], ["H", 0.6667, 0.1667, 0.3403], ["H", 0.8333, 0.5, 0.3403], ["H", 0.0, 0.8333, 0.3403], ["H", 1.0, 0.3333, 0.3403], ["Ga", 0.0009, 0.5019, 0.9992], ["Ga", 0.1709, 0.8319, 0.0013], ["Ga", 0.9961, 0.9984, 0.0019], ["Ga", 0.1743, 0.3336, 0.9991], ["Ga", 0.3322, 0.6595, 0.9997], ["Ga", 0.3375, 0.1652, 0.0007], ["Ga", 0.5045, 0.5037, 0.9994], ["Ga", 0.6659, 0.8361, 0.0006], ["Ga", 0.5033, 0.9989, 0.0041], ["Ga", 0.6666, 0.3314, 0.0004], ["Ga", 0.8338, 0.6653, 0.0014], ["Ga", 0.8405, 0.1734, 0.0018], ["N", 0.1677, 0.6645, 0.0135], ["N", 0.334, 0.9987, 0.0147], ["N", 0.1683, 0.1637, 0.0134], ["N", 0.3373, 0.4973, 0.0141], ["N", 0.4977, 0.8282, 0.0147], ["N", 0.5018, 0.3348, 0.013], ["N", 0.669, 0.6706, 0.0135], ["N", 0.8317, 0.0017, 0.0145], ["N", 0.6712, 0.1688, 0.0147], ["N", 0.8323, 0.4973, 0.014], ["N", 0.0028, 0.8333, 0.0134], ["N", 0.0096, 0.3393, 0.0132], ["Ga", 0.167, 0.6658, 0.0551], ["Ga", 0.3328, 0.9998, 0.056], ["Ga", 0.1672, 0.167, 0.0551], ["Ga", 0.3339, 0.4996, 0.0552], ["Ga", 0.4995, 0.8316, 0.0558], ["Ga", 0.5004, 0.334, 0.055], ["Ga", 0.6665, 0.667, 0.0552], ["Ga", 0.8327, 0.0, 0.0558], ["Ga", 0.6678, 0.1677, 0.056], ["Ga", 0.8334, 0.4993, 0.0554], ["Ga", 0.0006, 0.8334, 0.0554], ["Ga", 0.0024, 0.335, 0.055], ["N", 0.0, 0.5, 0.0688], ["N", 0.1667, 0.8333, 0.0688], ["N", 0.0, 0.0, 0.0688], ["N", 0.1667, 0.3333, 0.0688], ["N", 0.3333, 0.6667, 0.0688], ["N", 0.3333, 0.1667, 0.0688], ["N", 0.5, 0.5, 0.0688], ["N", 0.6667, 0.8333, 0.0688], ["N", 0.5, 0.0, 0.0688], ["N", 0.6667, 0.3333, 0.0688], ["N", 0.8333, 0.6667, 0.0688], ["N", 0.8333, 0.1667, 0.0688], ["Ga", 0.0, 0.5, 0.1104], ["Ga", 0.1667, 0.8333, 0.1104], ["Ga", 0.0, 0.0, 0.1104], ["Ga", 0.1667, 0.3333, 0.1104], ["Ga", 0.3333, 0.6667, 0.1104], ["Ga", 0.3333, 0.1667, 0.1104], ["Ga", 0.5, 0.5, 0.1104], ["Ga", 0.6667, 0.8333, 0.1104], ["Ga", 0.5, 0.0, 0.1104], ["Ga", 0.6667, 0.3333, 0.1104], ["Ga", 0.8333, 0.6667, 0.1104], ["Ga", 0.8333, 0.1667, 0.1104], ["N", 0.1667, 0.6667, 0.124], ["N", 0.3333, 1.0, 0.124], ["N", 0.1667, 0.1667, 0.124], ["N", 0.3333, 0.5, 0.124], ["N", 0.5, 0.8333, 0.124], ["N", 0.5, 0.3333, 0.124], ["N", 0.6667, 0.6667, 0.124], ["N", 0.8333, 1.0, 0.124], ["N", 0.6667, 0.1667, 0.124], ["N", 0.8333, 0.5, 0.124], ["N", 0.0, 0.8333, 0.124], ["N", 1.0, 0.3333, 0.124], ["Ga", 0.1667, 0.6667, 0.1656], ["Ga", 0.3333, 1.0, 0.1656], ["Ga", 0.1667, 0.1667, 0.1656], ["Ga", 0.3333, 0.5, 0.1656], ["Ga", 0.5, 0.8333, 0.1656], ["Ga", 0.5, 0.3333, 0.1656], ["Ga", 0.6667, 0.6667, 0.1656], ["Ga", 0.8333, 1.0, 0.1656], ["Ga", 0.6667, 0.1667, 0.1656], ["Ga", 0.8333, 0.5, 0.1656], ["Ga", 0.0, 0.8333, 0.1656], ["Ga", 1.0, 0.3333, 0.1656], ["N", 0.0, 0.5, 0.1793], ["N", 0.1667, 0.8333, 0.1793], ["N", 0.0, 0.0, 0.1793], ["N", 0.1667, 0.3333, 0.1793], ["N", 0.3333, 0.6667, 0.1793], ["N", 0.3333, 0.1667, 0.1793], ["N", 0.5, 0.5, 0.1793], ["N", 0.6667, 0.8333, 0.1793], ["N", 0.5, 0.0, 0.1793], ["N", 0.6667, 0.3333, 0.1793], ["N", 0.8333, 0.6667, 0.1793], ["N", 0.8333, 0.1667, 0.1793], ["Ga", 0.0, 0.5, 0.2209], ["Ga", 0.1667, 0.8333, 0.2209], ["Ga", 0.0, 0.0, 0.2209], ["Ga", 0.1667, 0.3333, 0.2209], ["Ga", 0.3333, 0.6667, 0.2209], ["Ga", 0.3333, 0.1667, 0.2209], ["Ga", 0.5, 0.5, 0.2209], ["Ga", 0.6667, 0.8333, 0.2209], ["Ga", 0.5, 0.0, 0.2209], ["Ga", 0.6667, 0.3333, 0.2209], ["Ga", 0.8333, 0.6667, 0.2209], ["Ga", 0.8333, 0.1667, 0.2209], ["N", 0.1667, 0.6667, 0.2345], ["N", 0.3333, 1.0, 0.2345], ["N", 0.1667, 0.1667, 0.2345], ["N", 0.3333, 0.5, 0.2345], ["N", 0.5, 0.8333, 0.2345], ["N", 0.5, 0.3333, 0.2345], ["N", 0.6667, 0.6667, 0.2345], ["N", 0.8333, 1.0, 0.2345], ["N", 0.6667, 0.1667, 0.2345], ["N", 0.8333, 0.5, 0.2345], ["N", 0.0, 0.8333, 0.2345], ["N", 1.0, 0.3333, 0.2345], ["H", 0.3333, 1.0, 0.2562], ["H", 0.1667, 0.1667, 0.2562], ["H", 0.3333, 0.5, 0.2562], ["H", 0.5, 0.8333, 0.2562], ["H", 0.6667, 0.6667, 0.2562], ["H", 0.6667, 0.1667, 0.2562], ["H", 0.8333, 0.5, 0.2562], ["H", 0.0, 0.8333, 0.2562], ["H", 1.0, 0.3333, 0.2562], ["O", 0.2728, 0.5895, 0.7889], ["Hf", 0.9872, 0.1558, 0.6554], ["Hf", 0.4138, 0.3213, 0.8741], ["Hf", 0.6658, 0.3146, 0.8276], ["Hf", 0.6908, 0.8172, 0.6793], ["O", 0.9565, 0.3262, 0.6884], ["O", 0.2129, 0.493, 0.9047], ["O", 0.09, 0.6233, 0.9089], ["O", 0.6862, 0.1374, 0.9226], ["O", 0.9766, 0.3687, 0.9039], ["O", 0.5138, 0.9973, 0.6363], ["Hf", 0.8441, 0.3593, 0.6568], ["O", 0.4997, 0.9919, 0.9654], ["O", 0.0178, 0.0742, 0.7951], ["Hf", 0.0109, 0.2251, 0.7751], ["B", 0.5145, 0.9947, 0.8515], ["Hf", 0.4697, 0.8162, 0.9413], ["O", 0.8392, 0.6337, 0.6352], ["O", 0.6078, 0.9512, 0.8556], ["Hf", 0.8334, 0.3397, 0.9363], ["O", 0.1332, 0.3315, 0.8082], ["O", 0.4867, 0.7041, 0.9103], ["O", 0.7311, 0.5931, 0.7299], ["N", 0.1446, 0.9349, 0.9224], ["N", 0.857, 0.4154, 0.8435], ["B", 0.8526, 0.6539, 0.6635], ["O", 0.1085, 0.4454, 0.7523], ["O", 0.2157, 0.3256, 0.9607], ["O", 0.0017, 0.1093, 0.914], ["O", 0.3217, 0.2155, 0.7994], ["O", 0.8533, 0.7451, 0.9118], ["Hf", 0.2603, 0.9734, 0.8799], ["O", 0.2222, 0.7801, 0.7012], ["Hf", 0.7378, 0.1632, 0.7159], ["N", 0.2596, 0.3566, 0.8554], ["N", 0.9049, 0.5696, 0.6796], ["O", 0.8657, 0.2042, 0.9625], ["O", 0.4501, 0.6473, 0.8441], ["O", 0.5824, 0.7368, 0.716], ["O", 0.9113, 0.1458, 0.7341], ["Hf", 0.8188, 0.0301, 0.9373], ["O", 0.1701, 0.8073, 0.9607], ["Hf", 0.1393, 0.3752, 0.7139], ["B", 0.0962, 0.5058, 0.9058], ["B", 0.2306, 0.8938, 0.937], ["N", 0.816, 0.0239, 0.6905], ["O", 0.5264, 0.5197, 0.9595], ["O", 0.664, 0.8683, 0.9606], ["O", 0.821, 0.7434, 0.6771], ["Hf", 0.9851, 0.6897, 0.9329], ["O", 0.98, 0.0174, 0.9629], ["O", 0.281, 0.1284, 0.8559], ["Hf", 0.1635, 0.1259, 0.9404], ["Hf", 0.1633, 0.1748, 0.8254], ["O", 0.1238, 0.5421, 0.8494], ["O", 0.0688, 0.1682, 0.6968], ["O", 0.3514, 0.9117, 0.9236], ["Hf", 0.3205, 0.2083, 0.7584], ["O", 0.1871, 0.797, 0.636], ["O", 0.7479, 0.9201, 0.9025], ["O", 0.1477, 0.305, 0.6363], ["O", 0.4305, 0.1695, 0.9012], ["Hf", 0.684, 0.5778, 0.929], ["Hf", 0.9156, 0.9068, 0.8797], ["B", 0.774, 0.3047, 0.77], ["Hf", 0.8655, 0.5368, 0.7239], ["O", 0.046, 0.6842, 0.7382], ["O", 0.0192, 0.4998, 0.6345], ["O", 0.6892, 0.3357, 0.786], ["O", 0.5361, 0.5999, 0.6714], ["O", 0.503, 0.8487, 0.6749], ["O", 0.1728, 0.2539, 0.7467], ["O", 0.3461, 0.1414, 0.6344], ["Hf", 0.2693, 0.5189, 0.8281], ["O", 0.2128, 0.5562, 0.6834], ["O", 0.348, 0.0542, 0.7448], ["O", 0.6361, 0.8613, 0.6366], ["O", 0.4756, 0.3703, 0.7427], ["O", 0.4031, 0.0862, 0.6959], ["O", 0.6676, 0.3188, 0.6343], ["Hf", 0.589, 0.7801, 0.8705], ["O", 0.6808, 0.2307, 0.6826], ["O", 0.5656, 0.3936, 0.8473], ["N", 0.2721, 0.6927, 0.7429], ["N", 0.7939, 0.3388, 0.7397], ["B", 0.4289, 0.056, 0.7228], ["O", 0.9643, 0.995, 0.6349], ["Hf", 0.4921, 0.1955, 0.6619], ["O", 0.341, 0.1435, 0.9608], ["B", 0.9332, 0.099, 0.7083], ["O", 0.3796, 0.9121, 0.8614], ["O", 0.8389, 0.2391, 0.7825], ["O", 0.8329, 0.6618, 0.9625], ["B", 0.545, 0.9047, 0.6483], ["O", 0.3465, 0.5038, 0.7181], ["B", 0.5082, 0.4782, 0.6587], ["Hf", 0.3806, 0.7023, 0.707], ["O", 0.4781, 0.4435, 0.6319], ["O", 0.0653, 0.8689, 0.8673], ["O", 0.5569, 0.1212, 0.8395], ["B", 0.219, 0.5762, 0.7628], ["O", 0.0102, 0.1049, 0.8596], ["O", 0.5128, 0.4836, 0.9047], ["O", 0.7952, 0.4888, 0.9193], ["O", 0.5119, 0.384, 0.6788], ["B", 0.9898, 0.4835, 0.8457], ["Hf", 0.3577, 0.4933, 0.9331], ["Hf", 0.118, 0.6573, 0.6653], ["O", 0.7584, 0.7843, 0.8569], ["B", 0.1772, 0.7248, 0.7287], ["O", 0.8479, 0.1975, 0.6349], ["Hf", 0.1026, 0.2778, 0.8851], ["Hf", 0.5415, 0.521, 0.7149], ["N", 0.3448, 0.6416, 0.9602], ["Hf", 0.5084, 0.1361, 0.9369], ["O", 0.6521, 0.3044, 0.9603], ["O", 0.2579, 0.2808, 0.91], ["O", 0.9712, 0.5065, 0.9603], ["O", 0.5423, 0.0352, 0.7271]]}, "structure_after_r2scan": {"lattice_angstrom": [[9.567, 5.524, 0.0], [-9.567, 5.524, 0.0], [0.0, 0.0, 47.037]], "sites_fractional": [["Ga", 0.003, 0.5003, 0.5958], ["Ga", 0.1721, 0.8336, 0.5989], ["Ga", 0.0004, 0.9998, 0.597], ["Ga", 0.1655, 0.3299, 0.5981], ["Ga", 0.332, 0.6662, 0.5893], ["Ga", 0.3344, 0.1664, 0.5968], ["Ga", 0.502, 0.4983, 0.5954], ["Ga", 0.6681, 0.8396, 0.5974], ["Ga", 0.5003, 0.0035, 0.5966], ["Ga", 0.6657, 0.3346, 0.5954], ["Ga", 0.8374, 0.6671, 0.5975], ["Ga", 0.8342, 0.1706, 0.5957], ["N", 0.1662, 0.6666, 0.5817], ["N", 0.3337, 0.9977, 0.5828], ["N", 0.1679, 0.1658, 0.583], ["N", 0.3332, 0.4987, 0.5833], ["N", 0.5, 0.8345, 0.5829], ["N", 0.5004, 0.3327, 0.5814], ["N", 0.6696, 0.6717, 0.5847], ["N", 0.8323, 0.0017, 0.5828], ["N", 0.6664, 0.1667, 0.5824], ["N", 0.8353, 0.5004, 0.5825], ["N", 0.0046, 0.8339, 0.5842], ["N", 0.003, 0.3346, 0.5822], ["Ga", 0.1646, 0.667, 0.5404], ["Ga", 0.333, 0.9996, 0.5418], ["Ga", 0.167, 0.1663, 0.5419], ["Ga", 0.3326, 0.4974, 0.5409], ["Ga", 0.5019, 0.8356, 0.5407], ["Ga", 0.4998, 0.3321, 0.5409], ["Ga", 0.6679, 0.6679, 0.5421], ["Ga", 0.8337, 0.0007, 0.5415], ["Ga", 0.6668, 0.1669, 0.5413], ["Ga", 0.8333, 0.4999, 0.5414], ["Ga", 0.0012, 0.8338, 0.5423], ["Ga", 0.0006, 0.3335, 0.5414], ["N", 0.0, 0.5, 0.5277], ["N", 0.1667, 0.8333, 0.5277], ["N", 0.0, 0.0, 0.5277], ["N", 0.1667, 0.3333, 0.5277], ["N", 0.3333, 0.6667, 0.5277], ["N", 0.3333, 0.1667, 0.5277], ["N", 0.5, 0.5, 0.5277], ["N", 0.6667, 0.8333, 0.5277], ["N", 0.5, 0.0, 0.5277], ["N", 0.6667, 0.3333, 0.5277], ["N", 0.8333, 0.6667, 0.5277], ["N", 0.8333, 0.1667, 0.5277], ["Ga", 0.0, 0.5, 0.4861], ["Ga", 0.1667, 0.8333, 0.4861], ["Ga", 0.0, 0.0, 0.4861], ["Ga", 0.1667, 0.3333, 0.4861], ["Ga", 0.3333, 0.6667, 0.4861], ["Ga", 0.3333, 0.1667, 0.4861], ["Ga", 0.5, 0.5, 0.4861], ["Ga", 0.6667, 0.8333, 0.4861], ["Ga", 0.5, 0.0, 0.4861], ["Ga", 0.6667, 0.3333, 0.4861], ["Ga", 0.8333, 0.6667, 0.4861], ["Ga", 0.8333, 0.1667, 0.4861], ["N", 0.1667, 0.6667, 0.4725], ["N", 0.3333, 1.0, 0.4725], ["N", 0.1667, 0.1667, 0.4725], ["N", 0.3333, 0.5, 0.4725], ["N", 0.5, 0.8333, 0.4725], ["N", 0.5, 0.3333, 0.4725], ["N", 0.6667, 0.6667, 0.4725], ["N", 0.8333, 1.0, 0.4725], ["N", 0.6667, 0.1667, 0.4725], ["N", 0.8333, 0.5, 0.4725], ["N", 0.0, 0.8333, 0.4725], ["N", 1.0, 0.3333, 0.4725], ["Ga", 0.1667, 0.6667, 0.4309], ["Ga", 0.3333, 1.0, 0.4309], ["Ga", 0.1667, 0.1667, 0.4309], ["Ga", 0.3333, 0.5, 0.4309], ["Ga", 0.5, 0.8333, 0.4309], ["Ga", 0.5, 0.3333, 0.4309], ["Ga", 0.6667, 0.6667, 0.4309], ["Ga", 0.8333, 1.0, 0.4309], ["Ga", 0.6667, 0.1667, 0.4309], ["Ga", 0.8333, 0.5, 0.4309], ["Ga", 0.0, 0.8333, 0.4309], ["Ga", 1.0, 0.3333, 0.4309], ["N", 0.0, 0.5, 0.4172], ["N", 0.1667, 0.8333, 0.4172], ["N", 0.0, 0.0, 0.4172], ["N", 0.1667, 0.3333, 0.4172], ["N", 0.3333, 0.6667, 0.4172], ["N", 0.3333, 0.1667, 0.4172], ["N", 0.5, 0.5, 0.4172], ["N", 0.6667, 0.8333, 0.4172], ["N", 0.5, 0.0, 0.4172], ["N", 0.6667, 0.3333, 0.4172], ["N", 0.8333, 0.6667, 0.4172], ["N", 0.8333, 0.1667, 0.4172], ["Ga", 0.0, 0.5, 0.3756], ["Ga", 0.1667, 0.8333, 0.3756], ["Ga", 0.0, 0.0, 0.3756], ["Ga", 0.1667, 0.3333, 0.3756], ["Ga", 0.3333, 0.6667, 0.3756], ["Ga", 0.3333, 0.1667, 0.3756], ["Ga", 0.5, 0.5, 0.3756], ["Ga", 0.6667, 0.8333, 0.3756], ["Ga", 0.5, 0.0, 0.3756], ["Ga", 0.6667, 0.3333, 0.3756], ["Ga", 0.8333, 0.6667, 0.3756], ["Ga", 0.8333, 0.1667, 0.3756], ["N", 0.1667, 0.6667, 0.362], ["N", 0.3333, 1.0, 0.362], ["N", 0.1667, 0.1667, 0.362], ["N", 0.3333, 0.5, 0.362], ["N", 0.5, 0.8333, 0.362], ["N", 0.5, 0.3333, 0.362], ["N", 0.6667, 0.6667, 0.362], ["N", 0.8333, 1.0, 0.362], ["N", 0.6667, 0.1667, 0.362], ["N", 0.8333, 0.5, 0.362], ["N", 0.0, 0.8333, 0.362], ["N", 1.0, 0.3333, 0.362], ["H", 0.3333, 1.0, 0.3403], ["H", 0.1667, 0.1667, 0.3403], ["H", 0.3333, 0.5, 0.3403], ["H", 0.5, 0.8333, 0.3403], ["H", 0.6667, 0.6667, 0.3403], ["H", 0.6667, 0.1667, 0.3403], ["H", 0.8333, 0.5, 0.3403], ["H", 0.0, 0.8333, 0.3403], ["H", 1.0, 0.3333, 0.3403], ["Ga", 0.9971, 0.5028, 0.9978], ["Ga", 0.1694, 0.8308, 0.0009], ["Ga", 0.9999, 0.0008, 0.0014], ["Ga", 0.1729, 0.3328, 0.9986], ["Ga", 0.3323, 0.6618, 0.9979], ["Ga", 0.3342, 0.1656, 0.0016], ["Ga", 0.5021, 0.5038, 0.0001], ["Ga", 0.6662, 0.8329, 0.0012], ["Ga", 0.5056, 0.9999, 0.0024], ["Ga", 0.6651, 0.3332, 0.0007], ["Ga", 0.8314, 0.6661, 0.0013], ["Ga", 0.8351, 0.172, 0.9984], ["N", 0.1662, 0.6632, 0.013], ["N", 0.3355, 0.998, 0.014], ["N", 0.1676, 0.1656, 0.0143], ["N", 0.3343, 0.4987, 0.0138], ["N", 0.4984, 0.8297, 0.0142], ["N", 0.4996, 0.3349, 0.0136], ["N", 0.6675, 0.6688, 0.0146], ["N", 0.8332, 0.0036, 0.0133], ["N", 0.6709, 0.1696, 0.0143], ["N", 0.8311, 0.4992, 0.0141], ["N", 0.0026, 0.8339, 0.0134], ["N", 0.0045, 0.3369, 0.0113], ["Ga", 0.1667, 0.6653, 0.0546], ["Ga", 0.3334, 0.9994, 0.0555], ["Ga", 0.1669, 0.1673, 0.0554], ["Ga", 0.3333, 0.5, 0.0548], ["Ga", 0.4991, 0.8318, 0.0553], ["Ga", 0.5003, 0.3342, 0.0552], ["Ga", 0.6665, 0.6668, 0.0556], ["Ga", 0.833, 0.001, 0.055], ["Ga", 0.668, 0.1674, 0.0554], ["Ga", 0.8334, 0.4997, 0.0552], ["Ga", 0.0004, 0.8334, 0.0552], ["Ga", 0.001, 0.3342, 0.0539], ["N", 0.0, 0.5, 0.0688], ["N", 0.1667, 0.8333, 0.0688], ["N", 0.0, 0.0, 0.0688], ["N", 0.1667, 0.3333, 0.0688], ["N", 0.3333, 0.6667, 0.0688], ["N", 0.3333, 0.1667, 0.0688], ["N", 0.5, 0.5, 0.0688], ["N", 0.6667, 0.8333, 0.0688], ["N", 0.5, 0.0, 0.0688], ["N", 0.6667, 0.3333, 0.0688], ["N", 0.8333, 0.6667, 0.0688], ["N", 0.8333, 0.1667, 0.0688], ["Ga", 0.0, 0.5, 0.1104], ["Ga", 0.1667, 0.8333, 0.1104], ["Ga", 0.0, 0.0, 0.1104], ["Ga", 0.1667, 0.3333, 0.1104], ["Ga", 0.3333, 0.6667, 0.1104], ["Ga", 0.3333, 0.1667, 0.1104], ["Ga", 0.5, 0.5, 0.1104], ["Ga", 0.6667, 0.8333, 0.1104], ["Ga", 0.5, 0.0, 0.1104], ["Ga", 0.6667, 0.3333, 0.1104], ["Ga", 0.8333, 0.6667, 0.1104], ["Ga", 0.8333, 0.1667, 0.1104], ["N", 0.1667, 0.6667, 0.124], ["N", 0.3333, 1.0, 0.124], ["N", 0.1667, 0.1667, 0.124], ["N", 0.3333, 0.5, 0.124], ["N", 0.5, 0.8333, 0.124], ["N", 0.5, 0.3333, 0.124], ["N", 0.6667, 0.6667, 0.124], ["N", 0.8333, 1.0, 0.124], ["N", 0.6667, 0.1667, 0.124], ["N", 0.8333, 0.5, 0.124], ["N", 0.0, 0.8333, 0.124], ["N", 1.0, 0.3333, 0.124], ["Ga", 0.1667, 0.6667, 0.1656], ["Ga", 0.3333, 1.0, 0.1656], ["Ga", 0.1667, 0.1667, 0.1656], ["Ga", 0.3333, 0.5, 0.1656], ["Ga", 0.5, 0.8333, 0.1656], ["Ga", 0.5, 0.3333, 0.1656], ["Ga", 0.6667, 0.6667, 0.1656], ["Ga", 0.8333, 1.0, 0.1656], ["Ga", 0.6667, 0.1667, 0.1656], ["Ga", 0.8333, 0.5, 0.1656], ["Ga", 0.0, 0.8333, 0.1656], ["Ga", 1.0, 0.3333, 0.1656], ["N", 0.0, 0.5, 0.1793], ["N", 0.1667, 0.8333, 0.1793], ["N", 0.0, 0.0, 0.1793], ["N", 0.1667, 0.3333, 0.1793], ["N", 0.3333, 0.6667, 0.1793], ["N", 0.3333, 0.1667, 0.1793], ["N", 0.5, 0.5, 0.1793], ["N", 0.6667, 0.8333, 0.1793], ["N", 0.5, 0.0, 0.1793], ["N", 0.6667, 0.3333, 0.1793], ["N", 0.8333, 0.6667, 0.1793], ["N", 0.8333, 0.1667, 0.1793], ["Ga", 0.0, 0.5, 0.2209], ["Ga", 0.1667, 0.8333, 0.2209], ["Ga", 0.0, 0.0, 0.2209], ["Ga", 0.1667, 0.3333, 0.2209], ["Ga", 0.3333, 0.6667, 0.2209], ["Ga", 0.3333, 0.1667, 0.2209], ["Ga", 0.5, 0.5, 0.2209], ["Ga", 0.6667, 0.8333, 0.2209], ["Ga", 0.5, 0.0, 0.2209], ["Ga", 0.6667, 0.3333, 0.2209], ["Ga", 0.8333, 0.6667, 0.2209], ["Ga", 0.8333, 0.1667, 0.2209], ["N", 0.1667, 0.6667, 0.2345], ["N", 0.3333, 1.0, 0.2345], ["N", 0.1667, 0.1667, 0.2345], ["N", 0.3333, 0.5, 0.2345], ["N", 0.5, 0.8333, 0.2345], ["N", 0.5, 0.3333, 0.2345], ["N", 0.6667, 0.6667, 0.2345], ["N", 0.8333, 1.0, 0.2345], ["N", 0.6667, 0.1667, 0.2345], ["N", 0.8333, 0.5, 0.2345], ["N", 0.0, 0.8333, 0.2345], ["N", 1.0, 0.3333, 0.2345], ["H", 0.3333, 1.0, 0.2562], ["H", 0.1667, 0.1667, 0.2562], ["H", 0.3333, 0.5, 0.2562], ["H", 0.5, 0.8333, 0.2562], ["H", 0.6667, 0.6667, 0.2562], ["H", 0.6667, 0.1667, 0.2562], ["H", 0.8333, 0.5, 0.2562], ["H", 0.0, 0.8333, 0.2562], ["H", 1.0, 0.3333, 0.2562], ["O", 0.2298, 0.5991, 0.7933], ["Hf", 0.9885, 0.1577, 0.6556], ["Hf", 0.4003, 0.318, 0.8765], ["Hf", 0.6305, 0.303, 0.8264], ["Hf", 0.6894, 0.8194, 0.6803], ["O", 0.9554, 0.3281, 0.6886], ["O", 0.2134, 0.512, 0.905], ["O", 0.0726, 0.6237, 0.9092], ["O", 0.6528, 0.2025, 0.9123], ["O", 0.9744, 0.3719, 0.9067], ["O", 0.5163, 0.9994, 0.6363], ["Hf", 0.8459, 0.3629, 0.6576], ["O", 0.526, 0.0022, 0.9634], ["O", 0.0314, 0.082, 0.7948], ["Hf", 0.0202, 0.2322, 0.775], ["B", 0.5087, 0.9957, 0.8507], ["Hf", 0.4902, 0.8258, 0.9389], ["O", 0.8526, 0.6399, 0.6349], ["O", 0.6136, 0.9663, 0.85], ["Hf", 0.8118, 0.359, 0.9323], ["O", 0.1727, 0.3452, 0.8038], ["O", 0.5119, 0.6857, 0.9124], ["O", 0.7292, 0.5943, 0.7296], ["N", 0.1362, 0.9213, 0.9214], ["N", 0.8093, 0.3798, 0.8478], ["B", 0.8532, 0.654, 0.6635], ["O", 0.1079, 0.4483, 0.7531], ["O", 0.2136, 0.3239, 0.9605], ["O", 0.988, 0.0852, 0.9097], ["O", 0.3397, 0.2127, 0.7996], ["O", 0.8457, 0.7866, 0.914], ["Hf", 0.2552, 0.967, 0.8806], ["O", 0.2233, 0.7844, 0.702], ["Hf", 0.7385, 0.1658, 0.7163], ["N", 0.2568, 0.3579, 0.8553], ["N", 0.9047, 0.5713, 0.68], ["O", 0.8359, 0.181, 0.9577], ["O", 0.4269, 0.658, 0.8472], ["O", 0.5819, 0.7399, 0.7168], ["O", 0.9172, 0.1547, 0.7343], ["Hf", 0.8273, 0.0151, 0.9385], ["O", 0.1602, 0.8032, 0.961], ["Hf", 0.1394, 0.3795, 0.7148], ["B", 0.0902, 0.5117, 0.9075], ["B", 0.2244, 0.8851, 0.9371], ["N", 0.819, 0.0256, 0.6911], ["O", 0.52, 0.5262, 0.9611], ["O", 0.671, 0.8492, 0.9614], ["O", 0.8133, 0.7396, 0.676], ["Hf", 0.9711, 0.7004, 0.9328], ["O", 0.9999, 0.0244, 0.9623], ["O", 0.2742, 0.1225, 0.8567], ["Hf", 0.1739, 0.1262, 0.9365], ["Hf", 0.1792, 0.1816, 0.8243], ["O", 0.0679, 0.4454, 0.8528], ["O", 0.0722, 0.1752, 0.6965], ["O", 0.3509, 0.9107, 0.9254], ["Hf", 0.3187, 0.2045, 0.7585], ["O", 0.1961, 0.7974, 0.6357], ["O", 0.6812, 0.9434, 0.909], ["O", 0.1484, 0.3071, 0.6362], ["O", 0.371, 0.1524, 0.9066], ["Hf", 0.666, 0.6117, 0.9296], ["Hf", 0.9272, 0.9169, 0.8774], ["B", 0.7801, 0.3098, 0.7707], ["Hf", 0.8637, 0.5383, 0.7246], ["O", 0.0436, 0.6876, 0.7382], ["O", 0.0214, 0.5025, 0.6349], ["O", 0.6936, 0.3392, 0.7865], ["O", 0.5281, 0.6015, 0.6721], ["O", 0.5028, 0.8489, 0.6749], ["O", 0.1771, 0.2575, 0.7459], ["O", 0.3503, 0.1463, 0.6342], ["Hf", 0.2533, 0.5167, 0.8298], ["O", 0.212, 0.5603, 0.6842], ["O", 0.3434, 0.051, 0.7437], ["O", 0.6373, 0.8626, 0.6366], ["O", 0.4719, 0.3651, 0.7419], ["O", 0.4032, 0.087, 0.6951], ["O", 0.6706, 0.3223, 0.6343], ["Hf", 0.578, 0.7988, 0.8709], ["O", 0.6815, 0.2337, 0.683], ["O", 0.5446, 0.392, 0.848], ["N", 0.2682, 0.6946, 0.7443], ["N", 0.7945, 0.3399, 0.7401], ["B", 0.4272, 0.0549, 0.722], ["O", 0.9676, 0.9988, 0.6348], ["Hf", 0.4944, 0.2018, 0.6623], ["O", 0.3307, 0.1415, 0.9624], ["B", 0.9371, 0.1044, 0.7086], ["O", 0.3894, 0.9078, 0.8667], ["O", 0.8515, 0.2503, 0.7831], ["O", 0.8237, 0.6762, 0.9627], ["B", 0.5463, 0.9064, 0.6485], ["O", 0.3458, 0.5088, 0.7192], ["B", 0.5093, 0.4836, 0.6593], ["Hf", 0.3808, 0.7067, 0.7085], ["O", 0.4892, 0.4514, 0.6321], ["O", 0.0601, 0.8626, 0.8655], ["O", 0.5177, 0.1078, 0.837], ["B", 0.2035, 0.5823, 0.7651], ["O", 0.0091, 0.1109, 0.8565], ["O", 0.4985, 0.456, 0.9092], ["O", 0.7841, 0.5194, 0.9189], ["O", 0.5132, 0.3886, 0.6792], ["B", 0.9378, 0.4166, 0.8491], ["Hf", 0.3458, 0.489, 0.9331], ["Hf", 0.1195, 0.662, 0.666], ["O", 0.7469, 0.8013, 0.86], ["B", 0.1765, 0.7292, 0.7295], ["O", 0.8495, 0.1996, 0.635], ["Hf", 0.0862, 0.2817, 0.882], ["Hf", 0.538, 0.5213, 0.7157], ["N", 0.3518, 0.6543, 0.9585], ["Hf", 0.4963, 0.1387, 0.9378], ["O", 0.6451, 0.3041, 0.9617], ["O", 0.2335, 0.2879, 0.9089], ["O", 0.955, 0.509, 0.96], ["O", 0.5409, 0.0346, 0.7265]]}, "definitions": "The barrier for holes is the channel's valence edge less the insulator's, and that for electrons is the insulator's conduction edge less the channel's. By our own rule, the glass's valence edge passes over one filled level for every 20 anions, which in oxides usually puts it 0.2 to 0.7 eV under the highest, and with nitrogen can put it further. Its conduction edge passes over up to as many empty levels that are spread over fewer than ten atoms.", "run_times": ["r²SCAN and HSE06 on the channel's crystal (4 atoms): 11 s on 16 vCPUs (Intel Xeon).", "melt, quench and vibrations of the glass with PET-MAD, 6 runs (110 atoms): 1,158 to 2,225 s each on 4 vCPUs (AMD EPYC, Intel Xeon).", "r²SCAN relaxation of the glass in the DFT code, 6 runs (110 atoms): 190 to 702 s each on 16 vCPUs (AMD EPYC, Intel Xeon).", "levels of the glass in the DFT code, once with HSE06 and twice with dielectric-dependent PBE0, 6 runs (110 atoms): 440 to 835 s each on 16 vCPUs (AMD EPYC, Intel Xeon).", "melt and quench of the insulator on the channel with PET-MAD, 10 runs (287 atoms): 635 to 1,714 s each on 16 vCPUs (AMD EPYC, Intel Xeon).", "r²SCAN relaxation of the stack in the DFT code, 10 runs (377 atoms): 452 to 825 s each on 16 vCPUs (AMD EPYC, Intel Xeon)."]}